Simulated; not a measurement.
{"fragment": "Zr(CH3O)(MeCp)2(CH2)", "formula": "ZrC14H19O", "abbreviations": {"MeCp": "methylcyclopentadienyl, C6H7"}, "face": "D0₂₃-ZrAl₃(110)", "about": "Part of a network of reactions for the thermal atomic layer deposition of ZrAl3 on itself. The slab was cut from the crystal at rev-vdW-DF2's lattice (a = 4.007, c = 17.296 Å), and is 8.6 Å thick, with its lowest 57% of atoms held and Al outermost. In rev-vdW-DF2 it had the lowest surface energy of 26 endings of 5 low-index faces that aren't polar, each in its smallest cell, at chemical potentials midway between those of the film's equilibria with its two neighbouring solids. In rev-vdW-DF2's tests of this slab with Cl, CO and an adatom, a finer k-mesh than the energies' moved an energy of adsorption by up to 0.03 eV (1.9%), a wider cell (where the site was the same) by 0.01 eV (0.7%), and more held layers by 0.05 eV (3.6%), where the percentages are of those energies' mean size. The film is taken to be this form of the crystal, though it may grow in another, or be amorphous.", "method": "Plane-wave PAW DFT. rev-vdW-DF2 made the structures and vibrations, from starts that learned potentials proposed, and r²SCAN+rVV10, optB88-vdW and RPBE are single points on those structures. optB88-vdW is close kin to rev-vdW-DF2, so their agreement shows little, and RPBE has no dispersion, so it binds large fragments too weakly. A star marks what is adsorbed. Each fragment is alone in its cell on a clean face, where a film that grows is crowded and rough. Energies are electronic, with no zero-point energy unless they say so. The slab is Al110Zr30, with its lowest 80 atoms held, in a cell of 2.45 nm² by 27.5 Å, with a dipole correction. Its k-mesh is 2×2 shifted for structures and 2×2 shifted for energies, which are extrapolated from a Gaussian smearing of 0.2 eV. Each energy had a search for lower electronic states. rev-vdW-DF2's also tested for a magnet, and the other methods have spin only where it found one. Free molecules and solids were relaxed in rev-vdW-DF2 too, in cells and meshes of their own, and each method has one cutoff for them and the slab. Atoms count as bonded within 1.22 times the sum of their covalent radii plus 0.1 Å, and hollows of different stacking aren't told apart. Wavenumbers are with the slab held still, so by the reduced mass the stretch of a bond to one of its atoms is too low, by up to about half where that atom is much the lighter.", "search": "The learned potential PET-MAD relaxed 112 starts, which were made by docking it at random sites. It then tried 96 changes to the lowest. Another learned potential relaxed 144 more starts. DFT relaxed 4 of the proposed structures.", "known_errors": ["Against 9 binding energies of H, O and small molecules on Ru, Rh and Ir, derived from measurements, the mean absolute error was 0.33 eV (29% of the mean size) in rev-vdW-DF2, 0.49 (43%) in r²SCAN+rVV10, 0.33 (29%) in optB88-vdW and 0.29 (25%) in RPBE. In rev-vdW-DF2, all of them were too strong. RPBE's error is mostly that of NH₃ and two alkanes, which it binds too weakly or not at all. In rev-vdW-DF2, 7 differences between them of over 0.2 eV (0.61 on average) were 25% off, and 100% had the right sign. So rev-vdW-DF2 missed our pass mark (0.2 eV and 25%, with differences under 50% off and 85% right in sign). Trends between faces are barely tested. No measured case had a halogen, a precursor or a large ligand, or was on Mo or a compound.", "In all 26 whole reactions that were checked against tabulated enthalpies (of metal halides, carbonyls and RuO₄), all four methods put the way from the gaseous precursor to the film too far uphill, by a mean 1.6 to 1.9 eV a molecule (47% to 57% of the mean size). Their spread doesn't show this error, and how it's shared among the steps is unknown.", "A random 75 early fragments were searched again, about three times as hard and from another seed. In rev-vdW-DF2 that found a state over 0.1 eV lower (3% of a mean formation energy) in 6 of them, by at most 0.8 eV. The larger ones among them had had about 50 to 65 starts on PET-MAD, where later ones have 112."], "first_starts_that_became_something_else_on_PET-MAD": {"Zr(cyclo[C(CH3)CHCH(CH2)CHCH])(CH3O)(MeCp)*": 10, "Zr(cyclo[C(CH3)CH(CH2)CHCHCH])(CH3O)(MeCp)*": 9, "Zr(CH3O)(MeCp)2* + CH2*": 5, "Zr(CH3O)(MeCp)(CH2)* + (MeCp)*": 2, "others": 6}, "formation_energy_eV": {"reaction": "Zr(solid) + 14 CH4(g) + H2O(g) → Zr(CH3O)(MeCp)2(CH2)* + 19.5 H2(g)", "rev-vdW-DF2": 9.46, "r²SCAN+rVV10": 10.83, "optB88-vdW": 9.08, "RPBE": 13.6, "range": "4.52 eV, 42% of their mean size (1.75 eV without RPBE)", "signs": "agree"}, "in_rev-vdW-DF2": {"bonded": "Zr to 2 Al; C to 2 Al; O to 1 Al", "bonds_to_the_slab_Å": {"Zr1–Al(s)": [3.05, 3.44], "C2–Al(s)": [2.04, 2.15], "O35–Al(s)": [1.88]}, "own_bonds_Å": {"Zr1–C2": 2.47, "Zr1–C9": 2.62, "C5–C9": 1.49, "Zr1–C10": 2.53, "C9–C10": 1.42, "Zr1–C12": 2.5, "C10–C12": 1.43, "Zr1–C14": 2.53, "C12–C14": 1.41, "Zr1–C16": 2.56, "C9–C16": 1.42, "C14–C16": 1.43, "Zr1–C22": 2.58, "C18–C22": 1.5, "Zr1–C23": 2.54, "C22–C23": 1.42, "Zr1–C25": 2.51, "C23–C25": 1.42, "Zr1–C27": 2.53, "C25–C27": 1.42, "Zr1–C29": 2.55, "C22–C29": 1.43, "C27–C29": 1.41, "Zr1–O35": 2.23, "C31–O35": 1.43}, "bader_charge_e": -1.27, "bader_charges_e": {"Zr1": 1.95, "C2": -1.43, "C5": 0.03, "C9": -0.08, "C10": -0.17, "C12": -0.15, "C14": -0.14, "C16": -0.17, "C18": 0.04, "C22": -0.12, "C23": -0.14, "C25": -0.16, "C27": -0.14, "C29": -0.15, "C31": 0.48, "O35": -1.34}, "work_function_eV": {"clean": 4.21, "with_it": 3.42}, "largest_move_of_a_slab_atom_Å": 0.24, "poses_and_their_eV_above_it_on_the_structures_mesh": [["Zr to 2 Al; C to 2 Al; O to 1 Al", 0.0], ["Zr to 2 Al; C to 2 Al; O to 1 Al", 0.03]], "structure_Å": "Zr1 0.00 0.00 2.97; C2 1.85 -0.83 1.56; H3 1.90 -1.77 2.13; H4 2.65 -0.15 1.86; C5 -0.63 3.63 3.17; H6 -0.87 3.53 2.10; H7 -1.58 3.69 3.73; H8 -0.11 4.59 3.30; C9 0.23 2.52 3.66; C10 0.02 1.72 4.82; H11 -0.83 1.80 5.49; C12 1.16 0.88 5.00; H13 1.34 0.22 5.84; C14 2.05 1.12 3.94; H15 3.02 0.65 3.80; C16 1.46 2.10 3.09; H17 1.89 2.49 2.17; C18 1.56 -2.99 4.34; H19 2.26 -2.29 4.82; H20 1.41 -3.83 5.03; H21 2.05 -3.40 3.44; C22 0.25 -2.35 4.01; C23 -0.55 -1.57 4.88; H24 -0.30 -1.32 5.91; C25 -1.77 -1.26 4.23; H26 -2.60 -0.70 4.67; C27 -1.73 -1.84 2.94; H28 -2.49 -1.76 2.16; C29 -0.49 -2.50 2.80; H30 -0.14 -3.02 1.91; C31 -2.94 1.33 2.83; H32 -3.68 0.52 2.73; H33 -2.70 1.48 3.90; H34 -3.40 2.27 2.46; O35 -1.76 1.04 2.09; Al(s) -1.73 1.14 0.22; Al(s) 0.65 -0.29 0.00; Al(s) 3.05 -1.74 0.03"}, "run_times": ["a search for a fragment's poses with the learned potential PET-MAD (175 atoms): 2,115 s on 16 vCPUs (AMD EPYC).", "relaxations with a learned potential, and not DFT (175 atoms): 46 s on one shared H100.", "rev-vdW-DF2 relaxation of a slab, 5 runs (140 to 175 atoms): 65 to 730 s each on 16 vCPUs (AMD EPYC, Intel Xeon).", "rev-vdW-DF2 single point on a slab, with a search for lower electronic states, 3 runs (140 to 175 atoms): 54 to 431 s each on 16 vCPUs (AMD EPYC, Intel Xeon).", "r²SCAN+rVV10 single point on a slab, with a search for lower electronic states, 2 runs (140 to 175 atoms): 194 to 318 s each on 16 vCPUs (AMD EPYC, Intel Xeon).", "optB88-vdW single point on a slab, with a search for lower electronic states, 2 runs (140 to 175 atoms): 87 to 249 s each on 16 vCPUs (Intel Xeon).", "RPBE single point on a slab, with a search for lower electronic states, 2 runs (140 to 175 atoms): 33 to 78 s each on 16 vCPUs (AMD EPYC).", "rev-vdW-DF2 force constants of an adsorbate by finite differences in the DFT code, 6 runs (175 atoms): 1,416 to 4,095 s each on 16 vCPUs (AMD EPYC, Intel Xeon)."]}